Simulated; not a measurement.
{"formula": "BaAu6Al4", "space_group": "P1", "property": "relaxed structure and formation energy", "method": {"name": "r²SCAN", "program": "our DFT code", "known_error": "On alloys and other crystals with few anions or none in our tests, it missed measured formation enthalpies by 0.05 eV per atom and volumes by 1.5% on average. Its competing phases and elements may have used any of our builds. Put on one zero, their energies agreed within 0.13 meV per atom in nine of ten, but about one magnetic run in fifty ended in another state."}, "notes": ["A learned potential took the relaxation's first steps, and DFT finished it. No distortion of lower symmetry was looked for, except any that an order of spins or orbitals brings, so the crystal may be unstable against one.", "The values with spin–orbit coupling rest on a further run, with no atom moved. All the others leave it out. In our tests on six compounds, our DFT code and VASP differed by 0.01 eV per atom on average in the coupling's effect on the formation energy.", "The hull is built from a list of measured and predicted phases of these elements, in the same method. Most of those were relaxed by a learned potential and then loosely by DFT, which in a few left the potential's cell as it was.", "In our tests the cohesive energies of 22 transition metals missed by 0.4 eV per atom on average, and a compound carries its elements' errors in proportion.", "The states at the Fermi level are averaged over about 0.1 eV.", "A label such as Au1 counts that element's sites, in the structure's order.", "The formation energy is relative to bcc Ba, fcc Au and fcc Al.", "Our list of phases has no other structure of this formula, so none was compared."], "values": {"formation_energy_eV_per_atom": -0.509, "energy_above_hull_meV_per_atom": 77, "cohesive_energy_eV_per_atom": 3.87, "band_gap_eV": 0.0, "states_at_fermi_level_per_eV_per_atom": 0.26, "unenhanced_sommerfeld_coefficient_mJ_per_K2_per_mol_of_atoms": 0.61, "density_g_per_cm3": 10.53, "volume_Å3_per_atom": 20.46, "magnetic_order": "none", "formation_energy_with_spin_orbit_eV_per_atom": -0.529, "band_gap_with_spin_orbit_eV": 0.0, "states_at_fermi_level_with_spin_orbit_per_eV_per_atom": 0.27, "dimensions_of_bonding": 3, "is_polar": true, "nearest_neighbours_Å": {"Au–Al": 2.48, "Ba–Au": 3.41}, "neighbours": {"Ba": "11 Au at 3.41 to 3.80 Å and 8 Al at 3.62 to 3.91 Å", "Au1": "3 Al (1 at 2.48, 1 at 2.58 and 1 at 2.70 Å), 3 Au (1 at 2.80, 1 at 2.89 and 1 at 3.05 Å) and 2 Ba at 3.46 and 3.50 Å [1 more Al at 3.39 Å]", "Au2": "4 Al at 2.61 to 2.77 Å, 5 Au at 2.80 to 3.24 Å and 2 Ba at 3.53 and 3.61 Å", "Au3": "3 Al (1 at 2.51, 1 at 2.53 and 1 at 2.69 Å), 4 Au at 2.80 to 3.19 Å and 2 Ba at 3.41 and 3.59 Å [1 more Al at 3.47 Å]", "Au4": "3 Al (1 at 2.50, 1 at 2.63 and 1 at 2.65 Å), 5 Au at 2.85 to 3.24 Å and 2 Ba at 3.44 and 3.80 Å [1 more Al at 3.62 Å]", "Au5": "4 Al at 2.54 to 2.70 Å, 4 Au at 2.81 to 3.31 Å and 1 Ba at 3.57 Å [1 more Au at 3.49 Å]", "Au6": "3 Al (1 at 2.49, 1 at 2.59 and 1 at 2.80 Å), 4 Au (1 at 2.85, 1 at 2.88 and 2 at 2.89 Å) and 2 Ba at 3.47 and 3.52 Å [1 more Au at 3.31 Å]", "Al1": "5 Au at 2.50 to 2.70 Å, 5 Al at 3.43 to 3.64 Å and 2 Ba at 3.83 and 3.91 Å [1 more Au at 3.39 Å]", "Al2": "5 Au at 2.53 to 2.63 Å, 2 Al at 2.79 and 3.03 Å and 2 Ba at 3.62 and 3.64 Å [1 more Al at 3.46 Å]", "Al3": "6 Au at 2.60 to 2.80 Å, 2 Al at 2.91 and 3.03 Å and 2 Ba at 3.68 and 3.70 Å [2 more Al at 3.43 to 3.61 Å]", "Al4": "4 Au at 2.48 to 2.73 Å, 2 Al at 2.79 and 2.91 Å and 2 Ba at 3.76 and 3.78 Å [2 more Au at 3.47 to 3.62 Å]"}, "lowest_mixture_of_other_formulas": [{"formula": "BaAu5Al2", "space_group": "Pnma", "share_of_atoms": 0.727, "formation_energy_eV_per_atom": -0.625, "structure_is_by_analogy": true}, {"formula": "AuAl2", "space_group": "Fm-3m", "share_of_atoms": 0.273, "formation_energy_eV_per_atom": -0.483, "structure_is_from": "the Materials Project"}], "energy_above_that_mixture_meV_per_atom": 77}, "structure": {"cell": {"a": 6.594, "b": 6.648, "c": 6.838, "alpha": 118.38, "beta": 116.14, "gamma": 92.07}, "sites": [["Ba", "1a", 0, 0, 0], ["Au", "1a", 0.1077, 0.076, 0.584], ["Au", "1a", 0.2047, 0.5224, 0.0185], ["Au", "1a", 0.508, 0.5298, 0.4669], ["Au", "1a", 0.5855, 1.0142, 0.2511], ["Au", "1a", 0.6855, 0.3474, 0.7838], ["Au", "1a", 0.9502, 0.4488, 0.5108], ["Al", "1a", 0.4076, 0.6367, 0.8109], ["Al", "1a", 0.423, 0.9065, 0.4904], ["Al", "1a", 0.5269, 0.2648, 0.0347], ["Al", "1a", 0.9617, 0.633, 0.2718]], "relaxed_in": "r²SCAN", "before_relaxation": {"source": "a calculated one from the Alexandria database", "space_group": "P1", "cell": {"a": 6.588, "b": 6.652, "c": 6.845, "alpha": 117.75, "beta": 115.51, "gamma": 92.1}, "sites": [["Ba", "1a", 0, 0, 0], ["Au", "1a", 0.1194, 0.0901, 0.6027], ["Au", "1a", 0.1891, 0.5288, 0.0231], ["Au", "1a", 0.5073, 0.5177, 0.4587], ["Au", "1a", 0.6097, 0.9931, 0.2602], ["Au", "1a", 0.6779, 0.3331, 0.7785], ["Au", "1a", 0.9528, 0.4553, 0.5084], ["Al", "1a", 0.4058, 0.6346, 0.8081], ["Al", "1a", 0.4143, 0.8937, 0.491], ["Al", "1a", 0.5223, 0.2437, 0.0345], ["Al", "1a", 0.9178, 0.6543, 0.2626]]}}, "notes_on_the_results": {"notes": ["No lower state came from starting with parallel spins."]}, "run_times": {"relaxation_and_ground_state": ["The learned potential PET-MAD, first guess at the structure, which DFT may not use (11 atoms): 14 s on 4 vCPUs (AMD EPYC).", "Our DFT code, r²SCAN single point (11 atoms, 48 k-points, spin-polarised): 28 s on 4 vCPUs (AMD EPYC).", "Our DFT code, r²SCAN single point, 4 runs (11 atoms): from 8 s (150 k-points, light settings) to 24 s (448 k-points) on 16 vCPUs (AMD EPYC), summing to 64 s.", "Our DFT code, r²SCAN relaxation (11 atoms, 210 k-points, 7 steps): 33 s on 16 vCPUs (AMD EPYC).", "Our DFT code, r²SCAN single point with band energies (11 atoms, 6×6×6 k-mesh, bands at 504 k-points): 25 s on 16 vCPUs (AMD EPYC).", "Our DFT code, r²SCAN single point with density of states (11 atoms, 100 k-points, 800-point k-mesh for the density of states): 20 s on 16 vCPUs (AMD EPYC).", "Our DFT code, r²SCAN+SOC single point with density of states (11 atoms, 100 k-points, 800-point k-mesh for the density of states): 2.0 min on 16 vCPUs (AMD EPYC).", "Together these used 73 vCPU-minutes."]}}